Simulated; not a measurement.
{"formula": "CrRh2S4", "space_group": "P4_122", "property": "electric field gradients and quadrupole couplings", "method": {"name": "r²SCAN", "program": "dft", "known_error": "In our tests on 74 crystals, none a known magnet or with a U, 83 quadrupole couplings lay typically 10% from the measured ones, but small ones can be far off, and in four salts with nearly degenerate d orbitals Fe's Mössbauer splittings were mostly 1.6 to 3 times too large."}, "notes": ["The gradients are for atoms at rest. Vzz is the tensor's principal value of largest size. A coupling is the size of eQVzz/h, for the isotope's tabulated quadrupole moment Q (Stone, IAEA, INDC(NDS)-0833, 2021). A site's number counts its element's sites in the structure's order.", "The gradients are those of the magnetic state, whose order, uneven filling of the orbitals or slight distortion can give a site a gradient or an asymmetry that the structure's symmetry forbids. Where it makes a site's atoms differ, the largest is given. An NQR line leaves out the hyperfine field of that order, which would split it.", "The remaining notes are on the crystal's structure and ground state.", "Without a U, r²SCAN can turn an insulating sulfide or selenide with moments into a metal, as r²SCAN did GaV₄S₈ in our tests, though most such metals had no gap in HSE06 either.", "r²SCAN can give a metal moments that are too large, or that the real one lacks, and can choose the wrong order."], "caution": "Some of these results are doubtful; see the notes after them.", "structure": {"cell": {"a": 6.915, "c": 10.012}, "sites": [["Cr", "4a", 0, 0.2472, 0], ["Rh", "4b", 0.5, 0.2466, 0], ["Rh", "4c", 0.2543, 0.2543, 0.375], ["S", "8d", 0.0104, 0.2494, 0.7623], ["S", "8d", 0.2537, 0.4842, 0.9877]], "relaxed_in": "r²SCAN", "starting_structure": "a calculated one from the Alexandria database"}, "values": {"sites": {"Cr": {"Vzz_1e21_V_per_m2": -0.7, "asymmetry": 0.38, "isotope": "53Cr", "quadrupole_coupling_size_MHz": 2.54, "highest_NQR_line_MHz": 1.3}, "Rh1": {"Vzz_1e21_V_per_m2": 0.36, "asymmetry": 0.32}, "Rh2": {"Vzz_1e21_V_per_m2": -0.93, "asymmetry": 0.35}, "S1": {"Vzz_1e21_V_per_m2": 5.47, "asymmetry": 0.72, "Vzz_axis": "at 26° to its shortest bond (to Rh)", "isotope": "33S", "quadrupole_coupling_size_MHz": 9.18, "highest_NQR_line_MHz": 4.97}, "S2": {"Vzz_1e21_V_per_m2": -5.21, "asymmetry": 0.71, "Vzz_axis": "at 73° to its shortest bond (to Rh)", "isotope": "33S", "quadrupole_coupling_size_MHz": 8.75, "highest_NQR_line_MHz": 4.72}}}, "ground_state": {"method": "r²SCAN", "program": "dft", "energy_above_hull_meV_per_atom": 114, "magnetic_order": "antiferromagnetic", "kind_of_order_is_decided_in_this_method": false}, "notes_on_the_results": {"notes": ["By Löwdin's projections, S1's p orbital along the axis of Vzz holds 1.43 electrons, and the two across it 1.55 each on average; S2's p orbital along the axis of Vzz holds 1.56 electrons, and the two across it 1.44 each on average. These counts move charge from anions to cations, so they compare only between sites with like neighbours, and to about 0.03 electron. In our tests an imbalance of under 0.2 electron followed the gradient poorly.", "At Cr, Rh1 and Rh2, a coarser mesh of k-points may change the gradient by up to a quarter, or by 0.04 × 10²¹ V/m² where it is small.", "The remaining notes are on the crystal's structure and ground state.", "Another structure of this formula, one built by analogy with a form of CrRh₂Se₄, in space group C2/m, lies 26 meV per atom below the crystal.", "The magnetic order is undecided, since the lowest states are too close to rank with confidence."]}, "run_times": {"this_property": ["r²SCAN single point with electric field gradients, 2 runs (56 atoms, spin-polarised): 99 s (54 k-points) and 2.6 min (108 k-points) on 16 vCPUs (AMD EPYC).", "r²SCAN single point (56 atoms, 96 k-points, spin-polarised): 6.0 min on 16 vCPUs (Intel Xeon).", "Together these used 2.7 vCPU-hours."]}}